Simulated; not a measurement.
{"formula": "LiV5Cl12", "space_group": "C2/m", "property": "orbital make-up of the electronic states", "method": {"name": "r²SCAN+U+rVV10 (U = 1 eV on V), with Löwdin's projections of the states", "program": "our DFT code", "known_error": "In our tests on eleven compounds of Cr to Ni, VASP's U, which acts on other orbitals than our DFT code's, gave the d states 1 to 9 points more of the valence edge, in one made the lowest empty state another band's, and moved the d states' centre up by up to 0.4 eV and the anion's p down by up to 0.6 in the five where those were compared, while another choice of orbitals often changes a share by 10 to 60% of itself."}, "notes": ["Our DFT code projects the states on free atoms' orbitals, made orthogonal by Löwdin's method, and our own script averages over energy, so counts and shares are approximate.", "A shell's centre is the mean energy of the middle 80% of its filled states, over all its element's atoms, and its marks are the means around their 10% and 90% points. Its count includes its share of the bonds, so a formally empty shell has one too.", "Energies are from the Fermi level, and states are counted down to −17 eV. A shell may have gaps between its marks, so its centre is a mean and needn't be a level. Weight in a distant band can pull a mark far out, and the centre too.", "The U lowers the filled states of the shell that it acts on and raises the empty ones, so these figures depend on its size.", "Densities of states are of both spins, and are converged to about 5%, except beside narrow peaks and in dips. Those at the Fermi level are averaged over about 0.1 eV, so beside a steep edge they take in its tail.", "The rest of the states lies in shells that aren't named, such as most elements' outer s, or in no orbital, as between the atoms. Most metals' empty p shells aren't projected on, so their neighbours' counts and shares take in part of that weight.", "The remaining notes are on the crystal's structure and ground state.", "A non-collinear magnetic order, of which none was calculated, may be lower.", "r²SCAN+U+rVV10 can choose the wrong magnetic order, or give one to a crystal that really has none."], "caution": "The crystal's structure or ground state is in some doubt; see the notes after the results.", "values": {"filled_shells": {"V 3d": {"electrons_per_atom": 3.6, "centre_eV": -1.42, "lower_mark_eV": -4.8, "upper_mark_eV": -0.1}, "Cl 3p": {"electrons_per_atom": 5.5, "centre_eV": -3.91, "lower_mark_eV": -5.3, "upper_mark_eV": -2.6}}, "states_at_the_fermi_level_per_eV_per_atom": 0.36, "mean_states_per_eV_per_atom_in_ranges_from_the_fermi_level": {"−1.5 to 0 eV": 0.52, "−0.3 to 0 eV": 0.73, "0 to 0.3 eV": 0.19, "0 to 1.5 eV": 0.039}, "shares_at_the_fermi_level_percent": {"V 3d": 88, "Cl 3p": 11, "the rest": 1}, "states_at_the_fermi_level_per_eV_per_atom_of_its_element": {"V 3d": 1.12, "Cl 3p": 0.06}}, "structure": {"cell": {"a": 6.171, "b": 10.734, "c": 11.778, "beta": 79.97}, "sites": [["Li", "2a", 0, 0, 0], ["V", "2d", 0, 0.5, 0.5], ["V", "4g", 0, 0.3342, 0], ["V", "4h", 0, 0.1666, 0.5], ["Cl", "4i", 0.2046, 0, 0.3799], ["Cl", "4i", 0.3852, 0, 0.8831], ["Cl", "8j", 0.2069, 0.3328, 0.3799], ["Cl", "8j", 0.1326, 0.1714, 0.117]], "relaxed_in": "r²SCAN+U+rVV10 (U = 1 eV on V)", "starting_structure": "a guess, made by putting other elements into another crystal's structure, and relaxing or resizing it with learned potentials"}, "ground_state": {"method": "r²SCAN+U+rVV10", "program": "our DFT code", "energy_above_hull_meV_per_atom": 1, "magnetic_order": "ferrimagnetic", "kind_of_order_is_decided_in_this_method": false}, "notes_on_the_results": {"notes": ["Within 1.5 eV of the Fermi level the density of states, per eV and atom and averaged over about 0.1 eV, is highest (1.07) at −0.35 eV. It stays above half of that from −0.78 to −0.03 eV. Within 1.5 eV of the Fermi level it is lowest (0.000) at +1.40 eV.", "The remaining notes are on the crystal's structure and ground state.", "The magnetic order is undecided, since the lowest states are too close to rank with confidence.", "The electrons with a U may settle in several states, and this is the lowest that a search found in this cell.", "The ground state's Fermi level lies about 0.1 eV below a gap of about 2.5 eV, with 1 hole between them for every 18 atoms.", "The crystal comes out as a metal with its U, which suits insulators: a U favours moments, and an order of charges or orbitals that would open a gap can be missed."]}, "run_times": {"this_property": ["Our DFT code, r²SCAN+U+rVV10 single point with density of states (18 atoms, 147 k-points, 1,014-point k-mesh for the density of states, spin-polarised): 3.5 min on 16 vCPUs (Intel Xeon)."]}}